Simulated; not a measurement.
{"fragment": "Co(CH3C(O)CHC(CH2)O)", "formula": "CoC5H6O2", "face": "CoAl(110)", "about": "Part of a network of reactions for the thermal atomic layer deposition of CoAl on itself. The slab was cut from the crystal at rev-vdW-DF2's lattice (a = 2.839 Å), and is 6.2 Å thick, with its lowest 50% of atoms held and Al and Co outermost. It's the face that NiAl and RhAl have lowest in rev-vdW-DF2, and its surface energy is 5% above that of CoAl's own lowest, (210), at the middle of the film's range of chemical potentials. In rev-vdW-DF2's tests of this slab with Cl, CO and an adatom, a finer k-mesh than the energies' moved an energy of adsorption by up to 0.02 eV (0.8%), a wider cell (where the site was the same) by 0.006 eV (0.3%), and more held layers by 0.04 eV (1.9%), where the percentages are of those energies' mean size. The clean slab has no moment in rev-vdW-DF2, but r²SCAN+rVV10 has a magnetic state that is 41 meV an atom lower, which isn't used.", "method": "Plane-wave PAW DFT. rev-vdW-DF2 made the structures and vibrations, from starts that learned potentials proposed, and r²SCAN+rVV10, optB88-vdW and RPBE are single points on those structures. optB88-vdW is close kin to rev-vdW-DF2, so their agreement shows little, and RPBE has no dispersion, so it binds large fragments too weakly. A star marks what is adsorbed. Each fragment is alone in its cell on a clean face, where a film that grows is crowded and rough. Energies are electronic, with no zero-point energy unless they say so. The slab is Al32Co32, with its lowest 32 atoms held, in a cell of 0.91 nm² by 25 Å, with a dipole correction. Its k-mesh is 2×2 shifted for structures and 3×3 shifted for energies, which are extrapolated from a Gaussian smearing of 0.2 eV. Each energy had a search for lower electronic states. rev-vdW-DF2's also tested for a magnet, and the other methods have spin only where it found one. Free molecules and solids were relaxed in rev-vdW-DF2 too, in cells and meshes of their own, and each method has one cutoff for them and the slab. Atoms count as bonded within 1.22 times the sum of their covalent radii plus 0.1 Å, and hollows of different stacking aren't told apart. Wavenumbers are with the slab held still, so by the reduced mass the stretch of a bond to one of its atoms is too low, by up to about half where that atom is much the lighter.", "search": "The learned potential PET-MAD relaxed 112 starts, which were made by docking it at random sites. It then tried 96 changes to the lowest. Another learned potential relaxed 144 more starts. DFT relaxed 5 of the proposed structures.", "known_errors": ["Against 9 binding energies of H, O and small molecules on Ru, Rh and Ir, derived from measurements, the mean absolute error was 0.33 eV (29% of the mean size) in rev-vdW-DF2, 0.49 (43%) in r²SCAN+rVV10, 0.33 (29%) in optB88-vdW and 0.29 (25%) in RPBE. In rev-vdW-DF2, all of them were too strong. RPBE's error is mostly that of NH₃ and two alkanes, which it binds too weakly or not at all. In rev-vdW-DF2, 7 differences between them of over 0.2 eV (0.61 on average) were 25% off, and 100% had the right sign. So rev-vdW-DF2 missed our pass mark (0.2 eV and 25%, with differences under 50% off and 85% right in sign). Trends between faces are barely tested. No measured case had a halogen, a precursor or a large ligand, or was on Mo or a compound.", "In all 26 whole reactions that were checked against tabulated enthalpies (of metal halides, carbonyls and RuO₄), all four methods put the way from the gaseous precursor to the film too far uphill, by a mean 1.6 to 1.9 eV a molecule (47% to 57% of the mean size). Their spread doesn't show this error, and how it's shared among the steps is unknown.", "A random 75 early fragments were searched again, about three times as hard and from another seed. In rev-vdW-DF2 that found a state over 0.1 eV lower (3% of a mean formation energy) in 6 of them, by at most 0.8 eV. The larger ones among them had had about 50 to 65 starts on PET-MAD, where later ones have 112."], "first_starts_that_became_something_else_on_PET-MAD": {"Co(CH3C(O)CC(CH2)O)* + H*": 3, "CoH(CH3C(O)CC(CH2)O)*": 1}, "formation_energy_eV": {"reaction": "Co(solid) + 5 CH4(g) + 2 H2O(g) → Co(CH3C(O)CHC(CH2)O)* + 9 H2(g)", "rev-vdW-DF2": 4.85, "optB88-vdW": 4.66, "RPBE": 6.66, "range": "2.00 eV, 37% of their mean size (0.19 eV without RPBE)", "signs": "agree"}, "in_rev-vdW-DF2": {"bonded": "Co to 2 Al and 2 Co; C to 1 Al and 2 Co; H to 1 Co; O to 1 Al", "bonds_to_the_slab_Å": {"Co1–Co(s)": [2.25, 2.26], "Co1–Al(s)": [2.49, 2.77], "C2–Co(s)": [2.11, 2.17], "C2–Al(s)": [2.4], "H4–Co(s)": [1.76], "O6–Al(s)": [1.84]}, "own_bonds_Å": {"C2–H4": 1.17, "C2–C5": 1.47, "C5–O6": 1.32, "C5–C7": 1.43, "C7–C9": 1.39, "C9–C10": 1.5, "Co1–O14": 1.83, "C9–O14": 1.31}, "bader_charge_e": -1.35, "bader_charges_e": {"Co1": 0.1, "C2": -0.44, "C5": 0.62, "O6": -1.3, "C7": -0.03, "C9": 0.7, "C10": 0.02, "O14": -1.13}, "work_function_eV": {"clean": 5.0, "with_it": 4.53}, "d_band_centre_of_the_bonded_atoms_when_clean_eV": -0.72, "moment_of_the_cell_μB": 3.38, "largest_move_of_a_slab_atom_Å": 0.21, "poses_and_their_eV_above_it_on_the_structures_mesh": [["Co to 2 Al and 2 Co; C to 1 Al and 2 Co; H to 1 Co; O to 1 Al", 0.0], ["Co to 2 Al and 2 Co; C to 1 Co (×2); C to 1 Al and 1 Co; O to 1 Al and 1 Co", 0.18], ["Co to 2 Al and 2 Co; C to 1 Al and 1 Co; H to 1 Co; O to 1 Al", 0.31], ["Co to 2 Al and 1 Co; C to 1 Co (×2); C to 1 Al and 1 Co; O to 1 Al", 0.38]], "structure_Å": "Co1 0.00 0.00 1.58; C2 1.75 -4.65 1.56; H3 2.57 -5.10 2.15; H4 0.86 -5.40 1.63; C5 1.28 -3.38 2.12; O6 0.01 -3.07 1.91; C7 2.08 -2.60 3.01; H8 3.04 -3.03 3.31; C9 1.79 -1.33 3.49; C10 2.75 -0.64 4.42; H11 2.19 -0.22 5.28; H12 3.53 -1.32 4.79; H13 3.22 0.20 3.90; O14 0.77 -0.60 3.13; Al(s) -1.84 1.35 0.02; Al(s) 1.54 -1.03 -0.08; Co(s) 0.63 1.31 -0.16; Co(s) -1.00 -0.92 -0.21; Al(s) 3.19 -5.66 -0.08; Co(s) 2.23 -3.42 -0.09; Co(s) 0.71 -5.57 -0.11; Al(s) -0.35 -3.25 0.12"}, "notes_on_the_results": {"doubts": ["It has a moment, but r²SCAN+rVV10 would make the whole slab a magnet. So that method ran without spin, and its energy includes rev-vdW-DF2's change with spin, of -0.45 eV.", "The solid metal has r²SCAN+rVV10's own change with spin, which is larger than rev-vdW-DF2's. So no energy against it is given in that method where the surface takes rev-vdW-DF2's."]}, "run_times": ["a search for a fragment's poses with the learned potential PET-MAD (78 atoms): 888 s on 16 vCPUs (AMD EPYC).", "relaxations with a learned potential, and not DFT (78 atoms): 12 s on one shared H100.", "rev-vdW-DF2 relaxation of a slab, 6 runs (64 to 78 atoms): 17 to 396 s each on 16 vCPUs (AMD EPYC).", "rev-vdW-DF2 single point on a slab, with a search for lower electronic states, 4 runs (64 to 78 atoms): 11 to 626 s each on 16 vCPUs (AMD EPYC).", "r²SCAN+rVV10 single point on a slab, with a search for lower electronic states, 2 runs (64 to 78 atoms): 66 to 129 s each on 16 vCPUs (AMD EPYC).", "optB88-vdW single point on a slab, with a search for lower electronic states, 2 runs (64 to 78 atoms): 23 to 696 s each on 16 vCPUs (AMD EPYC).", "RPBE single point on a slab, with a search for lower electronic states, 2 runs (64 to 78 atoms): 18 to 806 s each on 16 vCPUs (AMD EPYC, Intel Xeon).", "rev-vdW-DF2 force constants of an adsorbate by finite differences in the DFT code, 3 runs (78 atoms): 468 to 943 s each on 16 vCPUs (AMD EPYC, Intel Xeon)."]}